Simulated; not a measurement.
{"formula": "MnWO4", "space_group": "P2/c", "property": "the optical frequencies, with the atoms that move in each", "method": {"name": "lattice dynamics at Γ, starting from the crystal as relaxed in HSE06", "program": "our DFT code", "run_in": "HSE06", "as_run": ["Our DFT code calculated the vibrations at Γ by perturbation theory in HSE06, for the relaxed crystal, in its magnetic order. The force constants come from a coarser k-mesh than usual, on which soft polar vibrations come out too soft."], "in_general": "The harmonic frequencies at the zone centre of the primitive cell are calculated in the ground state's own method and magnetic order, for a metal or an insulator. They leave out the longitudinal shift, anharmonicity and the rest of the zone, so they can't show that a crystal is stable. Against 15 or more crystals' measurements, r²SCAN's and HSE06's highest frequency was typically 2 or 3% off, more if soft. Our DFT code gives the force constants, or VASP the forces on displaced atoms, from which our own scripts take them. The scripts impose the crystal's symmetry and the acoustic sum rule, and find the modes."}, "notes": ["Our DFT code calculated the vibrations at Γ by perturbation theory in HSE06, for the relaxed crystal, in its magnetic order. The force constants come from a coarser k-mesh than usual, on which soft polar vibrations come out too soft."], "values": {"lowest_optical_vibration_at_Γ_in_cm⁻¹": 86, "highest_vibration_at_Γ_without_the_longitudinal_shift_in_cm⁻¹": 903}, "structure": {"cell": {"a": 4.825, "b": 5.789, "c": 4.981, "beta": 91.14}, "sites": [["Mn", "2e", 0, 0.1846, 0.25], ["W", "2f", 0.5, 0.6793, 0.25], ["O", "4g", 0.2496, 0.129, 0.6056], ["O", "4g", 0.291, 0.3971, 0.0572]], "relaxed_in": "HSE06", "starting_structure": "a measured one from the Crystallography Open Database"}, "notes_on_the_results": {"notes": ["Optical vibrations at Γ in cm⁻¹, each with the element that has the largest share of its kinetic energy: 86 (81% W), 130 (46% W), 145 (47% O), 159 (66% Mn), 160 (81% Mn), 169 (85% O), 181 (73% Mn), 190 (76% Mn), 200 (52% Mn), 247 (80% O), 265 (95% O), 267 (78% O), 276 (38% W), 285 (63% O), 299 (92% O), 313 (100% O), 331 (98% O), 347 (84% O), 353 (88% O), 406 (97% O), 418 (99% O), 442 (97% O), 493 (96% O), 511 (99% O), 549 (100% O), 554 (90% O), 666 (95% O), 668 (97% O), 704 (97% O), 769 (89% O), 777 (91% O), 877 (99% O), 903 (96% O). In a polar crystal these are the transverse frequencies.", "Each element's frequency in cm⁻¹, if one of its atoms moved in every primitive cell, all in step, with the other atoms held, as a root mean square over sites and directions: Mn 187, W 259 and O 514. The root mean square of all the frequencies at Γ, with the three acoustic ones as zero, is 439 cm⁻¹."]}, "run_times": {"this_calculation": ["Our DFT code, HSE06 DFPT Γ-point phonons with their ground state (24 atoms, 18 k-points, spin-polarised): 58 min on 32 vCPUs (Intel Xeon)."]}}